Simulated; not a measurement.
{"formula": "SrZr(PO4)2", "space_group": "P-1", "property": "point defect", "of": {"defect": "Li on Sr's site"}, "method": {"name": "r²SCAN supercell at one k-point, searched from several starting structures in PBEsol, corrected for its size, and set against HSE06's band edges", "program": "VASP 6.6.1, with our DFT code for the band edges and the permittivity, and pydefect 0.10.1 for the correction", "known_error": "Twenty-four acceptors' levels were 0.26 eV from measured ones on average, and mostly too deep, and localised holes were up to 0.8 eV too deep; formation energies were 0.5 eV off for Schottky and Frenkel pairs, nearly all in halides, and a like calculation of neutral oxygen vacancies was 0.8 eV off."}, "notes": ["Charges from +1 to −1 were calculated, in a supercell of 96 atoms whose images lie 10.8 Å apart. There, at one mean-value k-point, away from Γ, VASP relaxed ten defect structures with PBEsol, and then, with r²SCAN, the best at each charge that the defect held. A relaxation stops, often at its first step in the second functional, once it is predicted to gain under 4 meV more in the first or 8 meV in the second, and that gain is counted. One that runs out of steps may have up to 50 meV left. The size correction (after Kumagai and Oba) uses a static permittivity of 8.6 to 11.8 by axis.", "The remaining notes are on the crystal's structure and ground state.", "The gap in r²SCAN is typically 20 to 30% too narrow, by our tests."], "caution": "Some of these results are doubtful; see the notes after them.", "values": {"host_band_gap_eV": 6.1, "stable_charges": [0, -1], "further_charges_may_be_stable": true, "transition_levels": [{"charges": "0/-1", "above_valence_band_eV": 1.66, "below_conduction_band_eV": 4.44, "kind": "hole localised at the defect"}], "formation_energy_with_fermi_level_at_valence_band_top_eV": {"0": 2.3, "-1": 3.96}, "formation_energy_with_fermi_level_in_mid_gap_eV": 0.91, "growth_for_these_energies": {"favours_the_defect": "most", "chemical_potentials_from_elements_at_0_K_eV": {"Li": -3.42, "Sr": -6.75}, "in_equilibrium_with": ["O₂ gas at 1000 K and 1 bar", "solid Sr₃(PO₄)₂ from the Materials Project", "solid Li₃PO₄ from the Materials Project", "solid Sr₂P₂O₇ from the Materials Project"]}, "unpaired_electrons": {"0": 1, "-1": 0}, "capture_of_a_carrier": {"charge_before": 0, "captures": "electron", "zero_phonon_line_eV": 4.44, "relaxation_energy_eV": 1.49, "mean_phonon_energy_meV": 81, "huang_rhys_factor": 18.4, "classical_barrier_to_nonradiative_capture_eV": 1.45, "emission_peak_if_radiative_eV": 2.94, "emission_width_at_300_K_eV": 0.86}}, "structure": {"cell": {"a": 5.143, "b": 7.753, "c": 7.911, "alpha": 92.6, "beta": 95.97, "gamma": 90.35}, "sites": [["Sr", "2i", 0.1988, 0.0241, 0.2705], ["Zr", "2i", 0.1614, 0.5268, 0.2224], ["P", "2i", 0.2847, 0.2492, 0.872], ["P", "2i", 0.2995, 0.7098, 0.6251], ["O", "2i", 0.0617, 0.6858, 0.7281], ["O", "2i", 0.0878, 0.2574, 0.7091], ["O", "2i", 0.192, 0.4175, 0.9663], ["O", "2i", 0.2387, 0.0872, 0.961], ["O", "2i", 0.2697, 0.5803, 0.4732], ["O", "2i", 0.3105, 0.8971, 0.5778], ["O", "2i", 0.4301, 0.7266, 0.1679], ["O", "2i", 0.4518, 0.3335, 0.2594]], "relaxed_in": "r²SCAN", "starting_structure": "a calculated one from the Materials Project"}, "ground_state": {"method": "r²SCAN", "program": "our DFT code", "energy_above_hull_meV_per_atom": 5, "magnetic_order": "none"}, "notes_on_the_results": {"notes": ["Aligned by the mean electrostatic potential, HSE06's valence-band top lies 0.82 eV below r²SCAN's, and its conduction-band bottom 0.43 eV above r²SCAN's, whose gap is 4.85 eV with the supercell's settings. Unless it is said below, a deep level stays put while those edges move, so its depth changes by that edge's shift.", "At the level (0/−1) the hole is localised on a single O (one with 1 P and 2 Sr neighbours). Its energy is taken from the orbital that it empties, in the distorted cell with that orbital filled, since r²SCAN would spread it out, and moves with the valence-band top from r²SCAN to HSE06. It isn't known whether the defect can turn positive, since no starting structure put a second hole into the first one's distortion.", "At a charge of −1, it has 4 O at 1.92 to 3.13 Å, where Sr had 9 O at 2.55 to 3.05 Å (of which 5 O are now 2.92 to 4.06 Å away), and lies 1.2 Å off the site. At a charge of 0 the defect has the localised hole. 70% of its orbital is on one O, with 21% on another O nearby. The first O's bond to P, of 1.50 Å, lengthens by 0.06 Å, and its 2 bonds to Sr, of 2.60 to 2.78 Å, lengthen by between 0.15 and 0.41 Å. The O moves 0.25 Å relative to those neighbours.", "These energies put the crystal 5 meV per atom above its competing phases of other formulas, which is within the functional's error, so it is taken as level with them, which narrows the chemical potentials' range or fixes them.", "At a charge of 0 the defect can capture an electron from the conduction-band bottom, which frees 4.44 eV. The atoms then move, by 3.6 amu^½ Å in mass-weighted distance, and give 1.49 eV to phonons, so the emission peaks at 2.94 eV. Of that relaxation, 0.40 eV is the correction for the cell's size, mostly for the ions' polarisation beyond it. The motion and its forces are only those within the cell. By the forces that set off that motion, the phonons' mean energy is 81 meV, and so the Huang–Rhys factor is 18. That makes the band 0.82 eV wide at half its height in the cold, and 0.86 eV at 300 K. The two states' parabolas cross 1.5 eV up, which is the classical barrier to capture without light. Any error in HSE06's gap passes into these energies. Stiff modes rule the phonons' mean energy, so the Huang–Rhys factor is a lower bound. The electron is taken from its band's edge, though by this method it first traps itself in this crystal, by 0.94 eV, which would lower the zero-phonon line by as much. In our tests in GaN, this method's emission peaks were 0.15 to 0.9 eV too low.", "By this method a hole also traps itself in the perfect crystal, by 1.15 eV, so no more than the rest of its depth binds it to the defect.", "O₂ is taken as no richer than at 1000 K and 1 bar, and all else is at 0 K. With the Fermi level less than 2.14 eV below the conduction-band bottom its energy is below zero, so it would form until it had pushed the Fermi level back.", "Only the nearest neighbours are listed, so longer bonds may be left out. HSE06 often makes so wide a gap too narrow, by a few tenths of an eV or, in the widest, by over 2 eV, so levels may lie further from one edge or both than is given, and one just inside the true gap may be missed. The edges' error also passes into the formation energies of charged states, and of those with a shallow or localised carrier."]}, "run_times": {"this_property": ["Our DFT code, r²SCAN single point (24 atoms, 36 k-points): 18 s on 4 vCPUs (Intel Xeon).", "Our DFT code, HSE06 single point with band energies (24 atoms, 16 k-points, bands at 2 k-points): 95 s on 16 vCPUs (AMD EPYC).", "Our DFT code, r²SCAN single point with band energies (24 atoms, 64 k-points, bands at 4 k-points): 11 s on 16 vCPUs (AMD EPYC).", "Our DFT code, r²SCAN DFPT Γ-point phonons, permittivity and Born charges with their ground state (24 atoms, 36 k-points, further k-points of its own for the field's response): 63 s on 16 vCPUs (AMD EPYC).", "pydefect, finite-size charge corrections, 24 runs: 2 to 5 s each on 4 vCPUs (AMD EPYC), summing to 66 s.", "Its runs, timed or not, include those on the perfect crystal, and any on an element, but not those behind its hull of competing phases."]}}